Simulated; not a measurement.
{"formula": "CrAlGe", "space_group": "P3_212", "property": "relaxed structure and formation energy", "method": {"name": "r²SCAN", "program": "dft", "known_error": "On magnetic metals in our tests, it missed measured formation enthalpies by 0.08 eV per atom and volumes by 2% on average. Its competing phases and elements may have used any of our builds. Put on one zero, their energies agreed within 0.13 meV per atom in nine of ten, but about one magnetic run in fifty ended in another state."}, "notes": ["A learned potential took the relaxation's first steps, and DFT finished it. No distortion of lower symmetry was looked for, except any that an order of spins or orbitals brings, so the crystal may be unstable against one.", "The hull is built from a list of measured and predicted phases of these elements, in the same method. Most of those were relaxed by a learned potential and then loosely by DFT, which in a few left the potential's cell as it was.", "In our tests the cohesive energies of 22 transition metals missed by 0.4 eV per atom on average, and a compound carries its elements' errors in proportion.", "The states at the Fermi level are averaged over about 0.1 eV.", "The formation energy is relative to antiferromagnetic bcc Cr, fcc Al and diamond Ge.", "r²SCAN puts the magnetic metals Cr, Fe and Co too low in energy beside many of their compounds, so one that has been made can seem unstable, most of all where that element is among its competing phases. In our tests, the formation energies of CoSb, Co₂P, Zr₂Co, HfCo₂, FeGe, FeSi and Cr₃Si lay about 0.1 to 0.2 eV per atom above measured ones, but those of Pt's alloys with Cr or Fe (CrPt₃, FePt, FePt₃ and Fe₃Pt) lay about as far below.", "r²SCAN can give a metal moments that are too large, or that the real one lacks, and can choose the wrong order.", "r²SCAN's large moments on Cr made several metals' volumes over 5% too large in our tests."], "structure": {"cell": {"a": 4.759, "c": 6.739}, "sites": [["Cr", "3a", 0.1651, 0.8349, "2/3"], ["Al", "3a", 0.5041, 0.4959, "2/3"], ["Ge", "3a", 0.8329, 0.1671, "2/3"]], "relaxed_in": "r²SCAN", "before_relaxation": {"source": "a guess, made by putting other elements into another crystal's structure, and relaxing or resizing it with learned potentials", "space_group": "P3_212", "cell": {"a": 4.708, "c": 6.581}, "sites": [["Cr", "3a", 0.1658, 0.8342, "2/3"], ["Al", "3a", 0.5005, 0.4995, "2/3"], ["Ge", "3a", 0.8347, 0.1653, "2/3"]]}}, "values": {"formation_energy_eV_per_atom": -0.039, "energy_above_hull_meV_per_atom": 116, "cohesive_energy_eV_per_atom": 3.69, "band_gap_eV": 0.0, "states_at_fermi_level_per_eV_per_atom": 0.5, "unenhanced_sommerfeld_coefficient_mJ_per_K2_per_mol_of_atoms": 1.17, "density_g_per_cm3": 5.71, "volume_Å3_per_atom": 14.69, "magnetic_order": "antiferromagnetic", "kind_of_order_is_decided_in_this_method": true, "net_moment_μB_per_formula_unit": 0.0, "dimensions_of_bonding": 3, "is_polar": false, "nearest_neighbours_Å": {"Al–Ge": 2.62, "Cr–Ge": 2.63}, "neighbours": {"Cr": "5 Ge (2 at 2.63, 1 at 2.74 and 2 at 2.75 Å) and 5 Al (2 at 2.65, 2 at 2.72 and 1 at 2.79 Å)", "Al": "5 Ge (2 at 2.62, 1 at 2.71 and 2 at 2.77 Å) and 5 Cr (2 at 2.65, 2 at 2.72 and 1 at 2.79 Å)", "Ge": "5 Al (2 at 2.62, 1 at 2.71 and 2 at 2.77 Å) and 5 Cr (2 at 2.63, 1 at 2.74 and 2 at 2.75 Å)"}, "shortest_distances_of_other_pairs_Å": {"Al–Al": 3.23, "Cr–Cr": 3.26, "Ge–Ge": 3.27}, "lowest_mixture_of_other_formulas": [{"formula": "CrAl", "space_group": "Pm-3m", "share_of_atoms": 0.667, "formation_energy_eV_per_atom": -0.232, "structure_is_by_analogy": true}, {"formula": "Ge", "share_of_atoms": 0.333}], "energy_above_that_mixture_meV_per_atom": 116}, "measured": ["Measured on CrAlGe (TiSi2 type, Fddd): saturation moment per atom 0.137 μB (5 K, spontaneous moment).", "Measured on CrAlGe (TiSi2 type, orthorhombic, Fddd): saturation moment per atom 0.138 μB (5 K, Arrott plot)."], "notes_on_the_results": {"notes": ["Another structure of this formula, one built by analogy with a form of MnAlGe, in space group P4/nmm, lies 58 meV per atom below the crystal. That structure has a formation energy of −0.097 eV per atom and 15.8 Å³ per atom, and is listed with 6 atoms in its primitive cell. On its own mesh of k-points, that structure's gap is zero in r²SCAN.", "The relaxed crystal is itself among the listed phases, one built by analogy with a form of MoAlGe."]}, "run_times": {"relaxation_and_ground_state": ["The learned potential PET-OMat, first guess at the structure, which DFT may not use (9 atoms): 9 s on 4 vCPUs (Intel Xeon).", "r²SCAN single point, 9 runs (9 atoms): from 8 s (384 k-points, light settings) to 60 s (648 k-points, spin-polarised) on 4 vCPUs (Intel Xeon), summing to 3.3 min.", "r²SCAN single point, 20 runs (spin-polarised): from 11 s (18 atoms, 324 k-points) to 40 s (18 atoms, 192 k-points, light settings) on 16 vCPUs, summing to 6.9 min.", "r²SCAN relaxation, 8 runs (spin-polarised): from 10 s (9 atoms, 384 k-points, 6 steps) to 3.8 min (18 atoms, 192 k-points, 10 steps) on 16 vCPUs, summing to 7.4 min.", "r²SCAN single point with band energies (18 atoms, 324 k-points, bands at 95 k-points, spin-polarised): 24 s on 16 vCPUs (AMD EPYC).", "Together these used 4.2 vCPU-hours."]}}